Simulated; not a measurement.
{"material": "amorphous B₁O₀.₉₁N₀.₃₉ on Si", "family": "amorphous insulators on silicon, germanium and other cubic channels", "design": {"channel": "Si", "host": "B", "guest": null, "share": 0.2, "nitrogen": 0.3}, "what": "one periodic stack of amorphous B₁O₀.₉₁N₀.₃₉ and Si(001), with two interfaces", "formula": "B69N31O73Si88", "method": "A stack is periodic, with two abrupt interfaces on Si(001), and has no native oxide, interlayer, hydrogen or fixed charge. The insulator has just enough extra anions to take the electrons of the faces' cut bonds. The insulator was melted and quenched between the faces by the learned potential PET-MAD, with every mass set to 25 u, under restraints that keep the channel whole, its back bonds free of anions, the anions apart and the film unpolarised. Then r²SCAN relaxed it for up to about eight steps at one k-point, with the channel's inner planes held, and lined up the two sides by the potentials at their atoms. The insulator's edges are medians over 6 cells of the glass alone, which PET-MAD quenched and r²SCAN relaxed. They are from PBE0 with 1/ε∞ of exact exchange, in one snapshot of PET-MAD's zero-point and 300 K vibrations. The channel's edges are HSE06's at r²SCAN's lattice, with the valence edge raised as spin–orbit coupling raises r²SCAN's. The code is our DFT code, but for the channel's lattice and spin–orbit shift and the glass's ε∞, which are VASP's.", "check_against_measurements": {"summary": "This method failed its check, against internal photoemission from one group on 12 channels and photoemission from seven groups on silicon. Between channels, a change in the insulator's conduction edge over the channel's valence edge was 0.68 eV off (root mean square), where 0.5 was allowed and predicting no change gives 0.70. A change of insulator was 0.69 eV off for electrons, against 0.64, and 0.87 for holes, against 0.92. Without silica, both were about twice as far off as predicting no change. Against internal photoemission, the conduction edges of insulators other than silica lay 0.5 eV too low on silicon, on average, and 0.5 eV too high on germanium. Barriers for holes were 0.7 eV too high on average, and Al₂O₃'s and HfO₂'s on silicon 0.9 to 2.3 eV too high. Nine of the alloy channels weren't compared, SiGe among them. The channel's gap, which the barrier for electrons subtracts, is unchecked, as are the density, the permittivity and the bonds.", "properties": {}}, "caveats": ["The potential feels no long-range field, and it sets where the ions near the interface end up, and so the interface's dipole. Melting eight pairs again in r²SCAN moved their mean barriers by up to 0.7 eV, and the standard errors leave that out.", "A stack has a gap if r²SCAN gives it over 0.3 eV at its one k-point. The others are averaged in, and the mean is unsound if they are the majority.", "By our own rule, a cell is partly crystallised if its cations' strongest Bragg peak is over half a perfect crystal's. Glassy ones have 0.15 to 0.4 of it, and some lie between.", "The hybrid's gaps of these glasses can miss those of real films by about 2 eV either way. Silica's is 9.9 eV against a measured 8.9 (Afanas'ev and Stesmans, 2000)."], "this_stack": {"electron_barrier_ev": 3.077, "hole_barrier_ev": 3.915, "r2scan_gap_at_one_k_point_ev": 1.211}, "mean_of_all_stacks": {"electron_barrier_ev": 3.81, "hole_barrier_ev": 3.181, "percent_with_a_gap": 50.0}, "partly_crystallised": false, "strongest_bragg_peak_of_the_cations": 0.147, "mean_atom_of_the_channel_faces": {"bonds_to_insulator_anions": 2.0, "bonds_to_insulator_cations": 0.0, "bonds_along_the_face": 0.0, "share_with_under_four_bonds": 0.0}, "largest_force_left_ev_angstrom": 0.106, "quench_ps": 13.8, "structure_from_learned_potential": {"lattice_angstrom": [[10.88, 0.0, 0.0], [0.0, 10.88, 0.0], [0.0, 0.0, 36.334]], "sites_fractional": [["Si", 0.9999, 0.9557, 0.3726], ["Si", 0.2645, 0.269, 0.3733], ["Si", 0.9682, 0.4922, 0.3704], ["Si", 0.2608, 0.7698, 0.3734], ["Si", 0.4778, 0.9636, 0.3797], ["Si", 0.7895, 0.2613, 0.3681], ["Si", 0.4898, 0.4511, 0.3876], ["Si", 0.7883, 0.7588, 0.3715], ["Si", 0.1264, 0.3834, 0.3377], ["Si", 0.3799, 0.1186, 0.3404], ["Si", 0.1388, 0.8733, 0.3307], ["Si", 0.385, 0.6147, 0.3458], ["Si", 0.6277, 0.3688, 0.3398], ["Si", 0.8905, 0.1086, 0.336], ["Si", 0.6327, 0.8746, 0.3407], ["Si", 0.869, 0.6214, 0.329], ["Si", 0.0061, 0.2495, 0.3001], ["Si", 0.2577, 0.0083, 0.2981], ["Si", 0.0029, 0.7493, 0.2971], ["Si", 0.2556, 0.5062, 0.3016], ["Si", 0.5006, 0.2465, 0.3014], ["Si", 0.7475, 0.0001, 0.3], ["Si", 0.5038, 0.745, 0.3036], ["Si", 0.7392, 0.4934, 0.2979], ["Si", 0.125, 0.125, 0.262], ["Si", 0.375, 0.375, 0.262], ["Si", 0.125, 0.625, 0.262], ["Si", 0.375, 0.875, 0.262], ["Si", 0.625, 0.125, 0.262], ["Si", 0.875, 0.375, 0.262], ["Si", 0.625, 0.625, 0.262], ["Si", 0.875, 0.875, 0.262], ["Si", 0.0, 0.0, 0.2246], ["Si", 0.25, 0.25, 0.2246], ["Si", 0.0, 0.5, 0.2246], ["Si", 0.25, 0.75, 0.2246], ["Si", 0.5, 0.0, 0.2246], ["Si", 0.75, 0.25, 0.2246], ["Si", 0.5, 0.5, 0.2246], ["Si", 0.75, 0.75, 0.2246], ["Si", 0.125, 0.375, 0.1871], ["Si", 0.375, 0.125, 0.1871], ["Si", 0.125, 0.875, 0.1871], ["Si", 0.375, 0.625, 0.1871], ["Si", 0.625, 0.375, 0.1871], ["Si", 0.875, 0.125, 0.1871], ["Si", 0.625, 0.875, 0.1871], ["Si", 0.875, 0.625, 0.1871], ["Si", 0.0, 0.25, 0.1497], ["Si", 0.25, 0.0, 0.1497], ["Si", 0.0, 0.75, 0.1497], ["Si", 0.25, 0.5, 0.1497], ["Si", 0.5, 0.25, 0.1497], ["Si", 0.75, 0.0, 0.1497], ["Si", 0.5, 0.75, 0.1497], ["Si", 0.75, 0.5, 0.1497], ["Si", 0.125, 0.125, 0.1123], ["Si", 0.375, 0.375, 0.1123], ["Si", 0.125, 0.625, 0.1123], ["Si", 0.375, 0.875, 0.1123], ["Si", 0.625, 0.125, 0.1123], ["Si", 0.875, 0.375, 0.1123], ["Si", 0.625, 0.625, 0.1123], ["Si", 0.875, 0.875, 0.1123], ["Si", 0.001, 0.9954, 0.0731], ["Si", 0.2504, 0.2445, 0.0763], ["Si", 0.9954, 0.502, 0.0764], ["Si", 0.2491, 0.7513, 0.0759], ["Si", 0.4997, 0.0002, 0.0732], ["Si", 0.75, 0.2481, 0.0734], ["Si", 0.503, 0.4979, 0.077], ["Si", 0.7492, 0.7523, 0.0719], ["Si", 0.1124, 0.3644, 0.0436], ["Si", 0.3732, 0.1273, 0.0366], ["Si", 0.1266, 0.8643, 0.0359], ["Si", 0.3751, 0.623, 0.0423], ["Si", 0.6181, 0.3745, 0.0374], ["Si", 0.8721, 0.1171, 0.0352], ["Si", 0.614, 0.8732, 0.0326], ["Si", 0.879, 0.6194, 0.0358], ["Si", 0.986, 0.2622, 0.001], ["Si", 0.2517, 0.9942, 0.0011], ["Si", 0.9985, 0.7434, 0.9962], ["Si", 0.2506, 0.4828, 0.013], ["Si", 0.458, 0.2888, 0.0004], ["Si", 0.7221, 0.0197, 0.9974], ["Si", 0.5066, 0.7124, 0.9987], ["Si", 0.7257, 0.5187, 0.0017], ["O", 0.4427, 0.4557, 0.8391], ["B", 0.411, 0.2291, 0.5667], ["N", 0.7589, 0.4785, 0.4432], ["B", 0.6944, 0.4981, 0.7746], ["O", 0.2502, 0.2162, 0.7199], ["O", 0.7757, 0.9868, 0.9559], ["O", 0.1882, 0.0539, 0.858], ["B", 0.27, 0.6164, 0.8921], ["N", 0.3313, 0.2653, 0.6673], ["O", 0.742, 0.4773, 0.9573], ["B", 0.5269, 0.3907, 0.5932], ["N", 0.6851, 0.1024, 0.4619], ["O", 0.4607, 0.9169, 0.9192], ["O", 0.9249, 0.0715, 0.5419], ["N", 0.6391, 0.8794, 0.4611], ["B", 0.6171, 0.9948, 0.446], ["N", 0.8802, 0.3761, 0.3909], ["O", 0.2125, 0.6418, 0.8602], ["O", 0.54, 0.4456, 0.4319], ["B", 0.3853, 0.0686, 0.6098], ["O", 0.1755, 0.1617, 0.9148], ["O", 0.2039, 0.5667, 0.9215], ["B", 0.6824, 0.1297, 0.5002], ["O", 0.4218, 0.0018, 0.4934], ["N", 0.5119, 0.8464, 0.6115], ["B", 0.5651, 0.6847, 0.7758], ["B", 0.9141, 0.4022, 0.5499], ["O", 0.5371, 0.8074, 0.7693], ["B", 0.7723, 0.9054, 0.6697], ["B", 0.3857, 0.283, 0.6326], ["N", 0.7415, 0.6346, 0.5752], ["N", 0.6209, 0.6535, 0.6374], ["B", 0.5081, 0.5032, 0.81], ["O", 0.8589, 0.8129, 0.667], ["B", 0.979, 0.831, 0.677], ["B", 0.0914, 0.5292, 0.5781], ["N", 0.6751, 0.6256, 0.7645], ["O", 0.8304, 0.2719, 0.4485], ["B", 0.551, 0.9502, 0.6337], ["N", 0.9235, 0.3233, 0.8318], ["B", 0.466, 0.0854, 0.5175], ["N", 0.7158, 0.6782, 0.4042], ["O", 0.1213, 0.7801, 0.5893], ["B", 0.1398, 0.6075, 0.951], ["O", 0.7852, 0.1818, 0.8706], ["N", 0.933, 0.8162, 0.3886], ["B", 0.0782, 0.0014, 0.849], ["N", 0.4977, 0.27, 0.9542], ["N", 0.3626, 0.1972, 0.6021], ["B", 0.6557, 0.2644, 0.7331], ["N", 0.6078, 0.4281, 0.7951], ["N", 0.0214, 0.5395, 0.8431], ["O", 0.4684, 0.3219, 0.8904], ["O", 0.5346, 0.2586, 0.8313], ["O", 0.2642, 0.0355, 0.4322], ["O", 0.8905, 0.8449, 0.9866], ["B", 0.9948, 0.7529, 0.9182], ["O", 0.8198, 0.4875, 0.7653], ["B", 0.5653, 0.5941, 0.6667], ["B", 0.2443, 0.9762, 0.5584], ["B", 0.992, 0.7654, 0.744], ["O", 0.1469, 0.7445, 0.4033], ["O", 0.8205, 0.8945, 0.8569], ["B", 0.7447, 0.7186, 0.5479], ["O", 0.7188, 0.1965, 0.7075], ["O", 0.6223, 0.3784, 0.7211], ["O", 0.5889, 0.0948, 0.5234], ["B", 0.6356, 0.0797, 0.7708], ["B", 0.59, 0.8813, 0.7949], ["O", 0.3426, 0.3838, 0.9941], ["N", 0.6273, 0.4744, 0.5894], ["N", 0.9899, 0.488, 0.5673], ["B", 0.477, 0.3634, 0.9257], ["O", 0.8137, 0.3013, 0.9243], ["N", 0.0448, 0.6989, 0.9515], ["O", 0.0674, 0.7833, 0.7733], ["B", 0.0232, 0.7201, 0.3988], ["N", 0.5108, 0.5449, 0.6937], ["O", 0.0557, 0.9455, 0.816], ["O", 0.4662, 0.3797, 0.6259], ["B", 0.308, 0.9162, 0.4316], ["O", 0.8709, 0.3495, 0.9873], ["B", 0.7476, 0.2136, 0.9063], ["B", 0.3494, 0.9303, 0.9345], ["O", 0.3706, 0.3595, 0.3906], ["O", 0.9919, 0.5969, 0.4033], ["B", 0.0527, 0.8621, 0.6087], ["B", 0.2515, 0.1703, 0.6835], ["O", 0.6168, 0.1214, 0.9843], ["O", 0.4057, 0.3774, 0.7259], ["O", 0.631, 0.632, 0.9972], ["N", 0.7889, 0.432, 0.5368], ["O", 0.1575, 0.0764, 0.9763], ["O", 0.6227, 0.882, 0.8824], ["B", 0.1227, 0.8592, 0.7976], ["B", 0.0842, 0.6298, 0.8618], ["O", 0.3849, 0.1548, 0.5371], ["O", 0.1643, 0.5606, 0.9849], ["N", 0.6549, 0.8908, 0.6525], ["B", 0.6924, 0.8346, 0.4896], ["B", 0.4959, 0.8901, 0.8833], ["N", 0.3355, 0.9656, 0.5888], ["O", 0.3045, 0.8536, 0.4643], ["B", 0.9012, 0.9161, 0.8838], ["B", 0.3301, 0.8582, 0.8305], ["O", 0.8067, 0.0107, 0.6872], ["B", 0.8057, 0.6138, 0.757], ["B", 0.4807, 0.346, 0.8537], ["B", 0.6993, 0.8667, 0.8537], ["N", 0.4171, 0.8754, 0.8532], ["O", 0.7067, 0.0192, 0.7448], ["N", 0.2014, 0.0627, 0.6699], ["B", 0.8107, 0.3743, 0.9551], ["O", 0.0533, 0.2518, 0.9603], ["B", 0.7288, 0.3403, 0.514], ["B", 0.5119, 0.4343, 0.7133], ["B", 0.6022, 0.7852, 0.6339], ["O", 0.0614, 0.0249, 0.4085], ["O", 0.3413, 0.9199, 0.9721], ["O", 0.5411, 0.0192, 0.4166], ["N", 0.7469, 0.7882, 0.5196], ["N", 0.0679, 0.8721, 0.6489], ["B", 0.3265, 0.9208, 0.4955], ["N", 0.3585, 0.8688, 0.3969], ["O", 0.2477, 0.9555, 0.9134], ["O", 0.1769, 0.2107, 0.4059], ["B", 0.8841, 0.1886, 0.5349], ["B", 0.6561, 0.5929, 0.6044], ["B", 0.7485, 0.1819, 0.4373], ["B", 0.8328, 0.3785, 0.428], ["O", 0.1382, 0.0435, 0.5605], ["B", 0.5884, 0.1773, 0.9516], ["O", 0.5777, 0.0081, 0.7956], ["O", 0.0256, 0.8203, 0.7114], ["B", 0.7447, 0.076, 0.7133], ["O", 0.338, 0.7352, 0.5888], ["O", 0.4906, 0.3256, 0.5626], ["N", 0.6268, 0.2136, 0.7694], ["B", 0.8587, 0.8944, 0.9533], ["B", 0.0144, 0.0197, 0.5629], ["O", 0.392, 0.6349, 0.8974], ["B", 0.4422, 0.6019, 0.9308], ["O", 0.1967, 0.5766, 0.5883], ["B", 0.2057, 0.0576, 0.8958], ["B", 0.1325, 0.1624, 0.9502], ["B", 0.7213, 0.5042, 0.5624], ["O", 0.9763, 0.9381, 0.5899], ["B", 0.7441, 0.5849, 0.4233], ["B", 0.3346, 0.3014, 0.7061], ["O", 0.2461, 0.8401, 0.8054], ["B", 0.6365, 0.4315, 0.4562], ["O", 0.721, 0.18, 0.4007], ["O", 0.6627, 0.8245, 0.8203], ["O", 0.0252, 0.7166, 0.8835], ["O", 0.9935, 1.0, 0.8769], ["B", 0.8559, 0.2519, 0.8509], ["B", 0.1665, 0.0901, 0.4155], ["B", 0.9738, 0.436, 0.8359], ["O", 0.2605, 0.9049, 0.5271], ["O", 0.4501, 0.6912, 0.9571], ["O", 0.8915, 0.6922, 0.7449], ["O", 0.4829, 0.0529, 0.6353], ["N", 0.908, 0.8532, 0.9194], ["B", 0.1394, 0.9699, 0.6607], ["O", 0.6487, 0.155, 0.919], ["O", 0.4825, 0.6173, 0.7968], ["B", 0.2195, 0.7018, 0.5893], ["N", 0.7691, 0.2155, 0.5172], ["B", 0.59, 0.2962, 0.7988], ["B", 0.394, 0.8466, 0.5954], ["O", 0.956, 0.2838, 0.5466], ["O", 0.4771, 0.4832, 0.9373], ["O", 0.6327, 0.3721, 0.4892]]}, "structure_after_r2scan": {"lattice_angstrom": [[10.88, 0.0, 0.0], [0.0, 10.88, 0.0], [0.0, 0.0, 36.334]], "sites_fractional": [["Si", 0.9995, 0.9585, 0.3725], ["Si", 0.2588, 0.2709, 0.371], ["Si", 0.9636, 0.4935, 0.3708], ["Si", 0.2582, 0.7713, 0.373], ["Si", 0.4717, 0.9689, 0.3793], ["Si", 0.7852, 0.2623, 0.3689], ["Si", 0.4785, 0.4589, 0.3818], ["Si", 0.7861, 0.7649, 0.3712], ["Si", 0.1209, 0.3866, 0.337], ["Si", 0.3756, 0.1197, 0.3395], ["Si", 0.1369, 0.8749, 0.3305], ["Si", 0.3804, 0.6189, 0.344], ["Si", 0.6258, 0.37, 0.3389], ["Si", 0.8873, 0.1102, 0.3366], ["Si", 0.6295, 0.879, 0.3408], ["Si", 0.8656, 0.6233, 0.3295], ["Si", 0.0039, 0.2492, 0.2999], ["Si", 0.2566, 0.0072, 0.2974], ["Si", 0.0019, 0.7489, 0.297], ["Si", 0.2534, 0.506, 0.3007], ["Si", 0.4994, 0.2462, 0.3007], ["Si", 0.7469, 0.0011, 0.2997], ["Si", 0.5035, 0.7474, 0.3029], ["Si", 0.7397, 0.4937, 0.2974], ["Si", 0.125, 0.125, 0.262], ["Si", 0.375, 0.375, 0.262], ["Si", 0.125, 0.625, 0.262], ["Si", 0.375, 0.875, 0.262], ["Si", 0.625, 0.125, 0.262], ["Si", 0.875, 0.375, 0.262], ["Si", 0.625, 0.625, 0.262], ["Si", 0.875, 0.875, 0.262], ["Si", 0.0, 0.0, 0.2246], ["Si", 0.25, 0.25, 0.2246], ["Si", 0.0, 0.5, 0.2246], ["Si", 0.25, 0.75, 0.2246], ["Si", 0.5, 0.0, 0.2246], ["Si", 0.75, 0.25, 0.2246], ["Si", 0.5, 0.5, 0.2246], ["Si", 0.75, 0.75, 0.2246], ["Si", 0.125, 0.375, 0.1871], ["Si", 0.375, 0.125, 0.1871], ["Si", 0.125, 0.875, 0.1871], ["Si", 0.375, 0.625, 0.1871], ["Si", 0.625, 0.375, 0.1871], ["Si", 0.875, 0.125, 0.1871], ["Si", 0.625, 0.875, 0.1871], ["Si", 0.875, 0.625, 0.1871], ["Si", 0.0, 0.25, 0.1497], ["Si", 0.25, 0.0, 0.1497], ["Si", 0.0, 0.75, 0.1497], ["Si", 0.25, 0.5, 0.1497], ["Si", 0.5, 0.25, 0.1497], ["Si", 0.75, 0.0, 0.1497], ["Si", 0.5, 0.75, 0.1497], ["Si", 0.75, 0.5, 0.1497], ["Si", 0.125, 0.125, 0.1123], ["Si", 0.375, 0.375, 0.1123], ["Si", 0.125, 0.625, 0.1123], ["Si", 0.375, 0.875, 0.1123], ["Si", 0.625, 0.125, 0.1123], ["Si", 0.875, 0.375, 0.1123], ["Si", 0.625, 0.625, 0.1123], ["Si", 0.875, 0.875, 0.1123], ["Si", 0.0024, 0.9953, 0.0731], ["Si", 0.2518, 0.2449, 0.0765], ["Si", 0.9954, 0.503, 0.077], ["Si", 0.2498, 0.7506, 0.076], ["Si", 0.4991, 0.003, 0.0734], ["Si", 0.7503, 0.2496, 0.0735], ["Si", 0.5022, 0.4992, 0.0768], ["Si", 0.7498, 0.754, 0.0722], ["Si", 0.1171, 0.3691, 0.0447], ["Si", 0.3761, 0.1324, 0.0358], ["Si", 0.1301, 0.8653, 0.0355], ["Si", 0.376, 0.6248, 0.0415], ["Si", 0.62, 0.3779, 0.0372], ["Si", 0.8757, 0.1207, 0.0354], ["Si", 0.6178, 0.8803, 0.033], ["Si", 0.8807, 0.6216, 0.0362], ["Si", 0.9915, 0.268, 0.0026], ["Si", 0.2554, 0.9976, 0.0012], ["Si", 0.9993, 0.746, 0.9964], ["Si", 0.2529, 0.4837, 0.0118], ["Si", 0.463, 0.2946, 0.9995], ["Si", 0.7257, 0.0277, 0.9971], ["Si", 0.5109, 0.721, 0.0005], ["Si", 0.7255, 0.5255, 0.0024], ["O", 0.4752, 0.5032, 0.8426], ["B", 0.3681, 0.2628, 0.5563], ["N", 0.741, 0.485, 0.4396], ["B", 0.701, 0.5616, 0.7708], ["O", 0.2692, 0.2384, 0.7139], ["O", 0.783, 0.9945, 0.9562], ["O", 0.2053, 0.0831, 0.8606], ["B", 0.2767, 0.6316, 0.8922], ["N", 0.3162, 0.3013, 0.6589], ["O", 0.7491, 0.4856, 0.9582], ["B", 0.4679, 0.4417, 0.5786], ["N", 0.6631, 0.12, 0.4633], ["O", 0.4805, 0.9373, 0.9204], ["O", 0.8882, 0.1152, 0.544], ["N", 0.6381, 0.8947, 0.4591], ["B", 0.6051, 0.0096, 0.4457], ["N", 0.8752, 0.3778, 0.3914], ["O", 0.2233, 0.657, 0.8596], ["O", 0.5221, 0.4729, 0.4258], ["B", 0.3547, 0.1048, 0.6023], ["O", 0.202, 0.1794, 0.9193], ["O", 0.2084, 0.5767, 0.9201], ["B", 0.6514, 0.152, 0.501], ["O", 0.4026, 0.9972, 0.4965], ["N", 0.4866, 0.8873, 0.6017], ["B", 0.5694, 0.7454, 0.7791], ["B", 0.8733, 0.4497, 0.5407], ["O", 0.5333, 0.8659, 0.7733], ["B", 0.7372, 0.9502, 0.6634], ["B", 0.3547, 0.3232, 0.6224], ["N", 0.7046, 0.6714, 0.565], ["N", 0.5864, 0.6912, 0.6264], ["B", 0.5292, 0.5567, 0.8124], ["O", 0.8268, 0.8612, 0.6659], ["B", 0.9466, 0.8845, 0.6758], ["B", 0.0568, 0.5822, 0.5592], ["N", 0.6767, 0.691, 0.7638], ["O", 0.8167, 0.2831, 0.4502], ["B", 0.5205, 0.9881, 0.6258], ["N", 0.9131, 0.3655, 0.8283], ["B", 0.4358, 0.0982, 0.5156], ["N", 0.7099, 0.6957, 0.4053], ["O", 0.0979, 0.8145, 0.5904], ["B", 0.1432, 0.6112, 0.9502], ["O", 0.8039, 0.2069, 0.8695], ["N", 0.9331, 0.8185, 0.3876], ["B", 0.096, 0.0289, 0.8525], ["N", 0.5122, 0.2859, 0.9534], ["N", 0.3337, 0.2321, 0.5934], ["B", 0.6673, 0.3262, 0.7299], ["N", 0.6224, 0.4869, 0.7928], ["N", 0.0291, 0.5759, 0.8361], ["O", 0.5084, 0.3554, 0.8904], ["O", 0.5709, 0.3116, 0.8298], ["O", 0.2649, 0.0444, 0.4306], ["O", 0.8896, 0.8449, 0.9866], ["B", 0.0049, 0.7641, 0.9186], ["O", 0.827, 0.5586, 0.7617], ["B", 0.5452, 0.6308, 0.6576], ["B", 0.2073, 0.0114, 0.5531], ["B", 0.993, 0.8385, 0.7457], ["O", 0.1454, 0.742, 0.4026], ["O", 0.8427, 0.9237, 0.8578], ["B", 0.749, 0.754, 0.5407], ["O", 0.7165, 0.2565, 0.7021], ["O", 0.6369, 0.4442, 0.7199], ["O", 0.5565, 0.1156, 0.5235], ["B", 0.6341, 0.1404, 0.766], ["B", 0.5934, 0.9478, 0.7951], ["O", 0.3433, 0.3836, 0.9927], ["N", 0.565, 0.528, 0.573], ["N", 0.9494, 0.5465, 0.5515], ["B", 0.497, 0.386, 0.9268], ["O", 0.8335, 0.3197, 0.9239], ["N", 0.0494, 0.7038, 0.9517], ["O", 0.0969, 0.8616, 0.7655], ["B", 0.021, 0.7209, 0.3983], ["N", 0.5033, 0.5817, 0.6864], ["O", 0.07, 0.9817, 0.8185], ["O", 0.4165, 0.43, 0.6128], ["B", 0.2998, 0.9221, 0.4306], ["O", 0.8788, 0.3564, 0.9881], ["B", 0.7665, 0.2338, 0.9057], ["B", 0.3672, 0.9456, 0.9353], ["O", 0.3659, 0.3609, 0.3875], ["O", 0.9872, 0.5983, 0.4036], ["B", 0.0255, 0.899, 0.6072], ["B", 0.2486, 0.201, 0.6773], ["O", 0.6246, 0.1318, 0.9831], ["O", 0.4287, 0.3932, 0.7155], ["O", 0.6345, 0.6403, 0.996], ["N", 0.7457, 0.4686, 0.5284], ["O", 0.1551, 0.0717, 0.976], ["O", 0.6425, 0.9183, 0.8817], ["B", 0.1423, 0.9097, 0.7969], ["B", 0.0948, 0.6517, 0.8597], ["O", 0.349, 0.1796, 0.5281], ["O", 0.1643, 0.5554, 0.983], ["N", 0.6236, 0.9262, 0.6448], ["B", 0.7107, 0.8606, 0.4851], ["B", 0.5159, 0.9233, 0.8838], ["N", 0.3049, 0.002, 0.5814], ["O", 0.2818, 0.8613, 0.4633], ["B", 0.9209, 0.9353, 0.886], ["B", 0.3476, 0.8999, 0.8314], ["O", 0.764, 0.0656, 0.676], ["B", 0.8095, 0.6872, 0.7597], ["B", 0.5169, 0.3913, 0.8546], ["B", 0.7194, 0.9149, 0.8526], ["N", 0.4377, 0.9156, 0.8532], ["O", 0.682, 0.0751, 0.7363], ["N", 0.1905, 0.0963, 0.6645], ["B", 0.8225, 0.3859, 0.9558], ["O", 0.0654, 0.2586, 0.963], ["B", 0.6891, 0.3667, 0.5091], ["B", 0.5218, 0.4745, 0.7069], ["B", 0.5736, 0.8234, 0.6246], ["O", 0.0615, 0.0263, 0.4085], ["O", 0.3536, 0.9327, 0.9726], ["O", 0.528, 0.0318, 0.4164], ["N", 0.7818, 0.8222, 0.5134], ["N", 0.0362, 0.9172, 0.6473], ["B", 0.2957, 0.9318, 0.4943], ["N", 0.3541, 0.8716, 0.3969], ["O", 0.268, 0.9718, 0.9133], ["O", 0.171, 0.2157, 0.404], ["B", 0.8461, 0.2299, 0.5349], ["B", 0.6086, 0.636, 0.5913], ["B", 0.7339, 0.1943, 0.4389], ["B", 0.8214, 0.3855, 0.4278], ["O", 0.1038, 0.0811, 0.5574], ["B", 0.6031, 0.1928, 0.9504], ["O", 0.5793, 0.0739, 0.7927], ["O", 0.993, 0.8818, 0.7102], ["B", 0.7216, 0.1318, 0.705], ["O", 0.3119, 0.7738, 0.5788], ["O", 0.4295, 0.3705, 0.5495], ["N", 0.6431, 0.274, 0.7659], ["B", 0.8651, 0.9014, 0.9537], ["B", 0.9808, 0.0571, 0.5616], ["O", 0.3967, 0.6544, 0.8993], ["B", 0.4462, 0.6207, 0.9327], ["O", 0.1662, 0.6249, 0.567], ["B", 0.2276, 0.0785, 0.8983], ["B", 0.1443, 0.1694, 0.9527], ["B", 0.6733, 0.5469, 0.5501], ["O", 0.9473, 0.9684, 0.587], ["B", 0.7342, 0.595, 0.4213], ["B", 0.345, 0.3266, 0.6975], ["O", 0.263, 0.8829, 0.8062], ["B", 0.6139, 0.448, 0.4503], ["O", 0.7143, 0.1858, 0.4019], ["O", 0.6839, 0.9021, 0.8171], ["O", 0.0375, 0.7322, 0.8837], ["O", 0.0168, 0.0169, 0.8815], ["B", 0.8619, 0.2864, 0.8493], ["B", 0.1646, 0.0956, 0.4144], ["B", 0.9732, 0.4742, 0.831], ["O", 0.2116, 0.936, 0.5223], ["O", 0.4526, 0.7107, 0.9587], ["O", 0.8976, 0.7732, 0.7591], ["O", 0.4497, 0.0885, 0.6286], ["N", 0.9212, 0.8662, 0.9204], ["B", 0.1194, 0.0069, 0.6579], ["O", 0.6697, 0.1732, 0.9189], ["O", 0.4971, 0.6731, 0.8018], ["B", 0.1921, 0.7425, 0.579], ["N", 0.7293, 0.2459, 0.5176], ["B", 0.6134, 0.3549, 0.7965], ["B", 0.3666, 0.8848, 0.5866], ["O", 0.9164, 0.3308, 0.543], ["O", 0.4825, 0.5029, 0.9401], ["O", 0.5971, 0.3892, 0.483]]}, "definitions": "The barrier for holes is the channel's valence edge less the insulator's, and that for electrons is the insulator's conduction edge less the channel's. By our own rule, the glass's valence edge passes over one filled level for every 20 anions, which in oxides usually puts it 0.2 to 0.7 eV under the highest, and with nitrogen can put it further. Its conduction edge passes over up to as many empty levels that are spread over fewer than ten atoms.", "run_times": ["r²SCAN and HSE06 on the channel's crystal in our DFT code (8 atoms): 26 s on 16 vCPUs (Intel Xeon).", "melt, quench and vibrations of the glass with PET-MAD, 6 runs (136 atoms): 3,403 to 3,578 s each on 4 vCPUs (AMD EPYC).", "r²SCAN relaxation of the glass in our DFT code, 6 runs (136 atoms): 225 to 454 s each on 16 vCPUs (AMD EPYC).", "levels of the glass in our DFT code, once with HSE06 and twice with dielectric-dependent PBE0, 6 runs (136 atoms): 219 to 426 s each on 16 vCPUs (AMD EPYC, Intel Xeon).", "melt and quench of the insulator on the channel with PET-MAD, 10 runs (261 atoms): 1,593 to 4,394 s each on 16 vCPUs (AMD EPYC).", "r²SCAN relaxation of the stack in our DFT code, 10 runs (261 atoms): 129 to 452 s each on 16 vCPUs (AMD EPYC, Intel Xeon)."]}